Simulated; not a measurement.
{"formula": "La2WO6", "space_group": "P2_12_12_1", "property": "point defect", "of": {"defect": "Cl on O's site", "site": ["O", "4a", 0.0286, 0.9433, 0.0704]}, "method": {"name": "r²SCAN supercell at one k-point, searched from several starting structures in PBEsol, relaxed in VASP, given its energies by single points in our DFT code, corrected for its size, and set against HSE06's band edges", "program": "VASP 6.6.1 for the supercells' structures, with our DFT code for their energies, our DFT code for the band edges and the permittivity, and pydefect 0.10.1 for the correction", "known_error": "Twenty donors' levels were 0.15 eV from measured ones on average, but the seven deeper than 0.1 eV were 0.4 off and the worst 1.4; formation energies were 0.5 eV off for Schottky and Frenkel pairs, nearly all in halides, and a like calculation of neutral oxygen vacancies was 0.8 eV off. All those tests but the oxygen vacancies' had VASP's energies for the supercells, and not our DFT code's. The cells weren't relaxed again in our DFT code, which would usually change the energies only slightly."}, "notes": ["Charges from +1 to −1 were calculated, in a supercell of 144 atoms whose images lie 12.8 Å apart. There, at one mean-value k-point, away from Γ, VASP relaxed twelve defect structures with PBEsol, and then, with r²SCAN, the best at each charge that the defect held. A relaxation stops, often at its first step in the second functional, once it is predicted to gain under 4 meV more in the first or 8 meV in the second, and that gain is counted. One that runs out of steps may have up to 50 meV left. The size correction (after Kumagai and Oba) uses a static permittivity of 28 to 48 by axis. Of three sites it is on the one that is lowest at a charge of +1, by 0.36 and 0.63 eV in PBEsol. Its other charges were started only there, and on another site its levels may differ. Of the twelve sites that O has, only three were calculated.", "Only the nearest neighbours are listed, so longer bonds may be left out. In such a compound of W, HSE06's gap may be too wide as well as too narrow, and the levels' depths err with it. The edges' error also passes into the formation energies of charged states, and of those with a shallow or localised carrier.", "The remaining notes are on the crystal's structure and ground state.", "In a wide-gap oxide of Ti, V, Nb, Ta, Mo or W, the gap in r²SCAN is typically 0 to 15% below the measured edge of absorption, by our tests."], "caution": "Some of these results are doubtful; see the notes after them.", "values": {"host_band_gap_eV": 4.75, "stable_charges": [1], "further_charges_may_be_stable": true, "transition_levels": [], "formation_energy_with_fermi_level_at_valence_band_top_eV": {"+1": -1.73}, "formation_energy_with_fermi_level_in_mid_gap_eV": 0.65, "growth_for_these_energies": {"favours_the_defect": "most", "chemical_potentials_from_elements_at_0_K_eV": {"Cl": -2.6, "O": -3.35}, "in_equilibrium_with": ["elemental W", "solid La₃WO₆Cl₃ from the Materials Project"]}}, "structure": {"cell": {"a": 7.517, "b": 10.39, "c": 12.809}, "sites": [["La", "4a", 0.02, 0.2229, 0.4131], ["La", "4a", 0.0676, 0.0844, 0.9154], ["La", "4a", 0.2367, 0.0476, 0.1739], ["La", "4a", 0.2387, 0.5544, 0.3657], ["W", "4a", 0.0353, 0.3778, 0.1308], ["W", "4a", 0.051, 0.7287, 0.819], ["O", "4a", 0.0011, 0.2928, 0.8162], ["O", "4a", 0.0227, 0.5576, 0.7701], ["O", "4a", 0.0256, 0.2033, 0.081], ["O", "4a", 0.0286, 0.9433, 0.0704], ["O", "4a", 0.0496, 0.5451, 0.2069], ["O", "4a", 0.0986, 0.9474, 0.4814], ["O", "4a", 0.1514, 0.2485, 0.6107], ["O", "4a", 0.1746, 0.6571, 0.9351], ["O", "4a", 0.1747, 0.3042, 0.2485], ["O", "4a", 0.1768, 0.8821, 0.8505], ["O", "4a", 0.1788, 0.8518, 0.2943], ["O", "4a", 0.2509, 0.5897, 0.5556]], "relaxed_in": "r²SCAN", "starting_structure": "a calculated one from the Materials Project"}, "ground_state": {"method": "r²SCAN", "program": "our DFT code", "energy_above_hull_meV_per_atom": 7, "magnetic_order": "none"}, "notes_on_the_results": {"notes": ["Aligned by the mean electrostatic potential, HSE06's valence-band top lies 0.69 eV below r²SCAN's, and its conduction-band bottom 0.43 eV above r²SCAN's, whose gap is 3.63 eV with the supercell's settings. These values leave out spin–orbit coupling, which narrows the ground state's gap by 0.09 eV. Unless it is said below, a deep level stays put while those edges move, so its depth changes by that edge's shift.", "The formation energies and levels are from single points in our DFT code with r²SCAN, at the same k-point, on the structures that VASP relaxed: the perfect cell's and the defect's at a charge of +1, and also as the trapped electron distorts it. The elements' energies are our DFT code's too, as the chemical potentials are. The structures, the spins, the orbitals that decide which states count and the relaxation that follows a capture are VASP's. So are r²SCAN's own gap and band edges above, and the energy by which the perfect crystal traps a carrier, which therefore compares only roughly with the energies here.", "It isn't known whether the defect can turn negative.", "At a charge of +1, it has 4 La at 2.68 to 2.99 Å and 6 O at 2.85 to 3.24 Å, where O had 4 La at 2.32 to 2.49 Å and 5 O at 2.70 to 3.23 Å, and lies 0.4 Å off the site. At a charge of 0 the defect has the localised electron. 69% of its orbital is on one W, with 18% in all on three O nearby. The W's 6 bonds to O, of 1.80 to 2.22 Å, change by between −0.01 and +0.08 Å.", "The following capture's numbers are only for information, and aren't settled, since the energy of one of its two charges isn't. At a charge of 0 the defect can capture a hole from the valence-band top, which frees 3.89 eV. The atoms then move, by 3.2 amu^½ Å in mass-weighted distance, and give 0.94 eV to phonons, so the emission peaks at 2.95 eV. Of that relaxation, 0.27 eV is the correction for the cell's size, mostly for the ions' polarisation beyond it. The motion and its forces are only those within the cell. By the forces that set off that motion, the phonons' mean energy is 75 meV, and so the Huang–Rhys factor is 13. That makes the band 0.62 eV wide at half its height in the cold, and 0.66 eV at 300 K. The two states' parabolas cross 2.3 eV up, which is the classical barrier to capture without light. Any error in HSE06's gap passes into these energies.", "At a charge of −1 the extra electrons spread widely from each of the search's usual starting structures that settled in PBEsol, whose conduction band lies too low. A DX centre isn't ruled out.", "An electron traps itself beside it by 0.90 eV, and in the perfect crystal by 0.84 eV, both by VASP, so the defect hardly binds it, and the energy and levels at a charge of 0 aren't counted.", "These numbers aren't settled, and are only for information. With the Fermi level at the valence-band top, the formation energy came out at 2.17 eV at a charge of 0. A localised carrier's energy is from an orbital of the distorted cell without it, and moves with its band edge from r²SCAN to HSE06. Counted from the valence-band top, the runs put the level (+1/0) at 3.89 eV.", "Cl₂ and O₂ are taken as no richer than at 1000 K and 1 bar, and all else is at 0 K. With the Fermi level less than 1.73 eV above the valence-band top its energy is below zero, so it would form until it had pushed the Fermi level back. The supercell's shape and volume were held, and the strain around this Cl reaches its images, so the formation energies may be too high or too low.", "The remaining notes are on the crystal's structure and ground state.", "The crystal lies 7 meV per atom above another structure of this formula, one from the Materials Project in space group P2_12_12_1 too but with its atoms arranged differently."]}, "run_times": {"this_property": ["Our DFT code, r²SCAN single point (72 atoms, 12 k-points): 78 s on 4 vCPUs (Intel Xeon Platinum 8259CL).", "Our DFT code, HSE06 single point with band energies (72 atoms, 4 k-points, bands at 5 k-points): 13 min on 32 vCPUs (AMD EPYC).", "Our DFT code, r²SCAN single point with band energies (72 atoms, 24 k-points, bands at 4 k-points): 2.6 min on 4 vCPUs (Intel Xeon 6975P-C).", "Our DFT code, r²SCAN DFPT Γ-point phonons, permittivity and Born charges with their ground state (72 atoms, 12 k-points, further k-points of its own for the field's response): 10 min on 16 vCPUs (AMD EPYC).", "pydefect, finite-size charge corrections, 21 runs: 2 to 6 s each on 4 vCPUs, summing to 70 s.", "Our DFT code, r²SCAN single point, 3 runs (144 atoms, 1 k-point): from 94 s (charged cell) to 3.5 min on 4 vCPUs (Intel Xeon), summing to 6.7 min.", "Our DFT code, r²SCAN single point with band energies (72 atoms, 24 k-points, bands at 12 k-points): 2.9 min on 4 vCPUs (Intel Xeon).", "Its runs, timed or not, include those on the perfect crystal, and any on an element, but not those behind its hull of competing phases."]}}